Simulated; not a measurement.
{"series": "The In–Sr system: Hall coefficients", "what_changes": "the structure, and the share of Sr where the formulas differ", "about": "These values are gathered from the members' own records, and the series may have further members that aren't given here. A pair of members is compared in the methods that have both. The methods disagree on it if two put it in opposite orders, each by more than any stated margin, and it's otherwise too close to tell if one is within that margin. Signs are counted likewise. A percentage is null where the mean size is within the margin. Agreement between methods doesn't show that they're right.", "quantities": [{"quantity": "the mean weak-field Hall coefficient at 295 K, for equal mean free paths, in 1e-10 m³/C", "methods_and_checks": ["Plane-wave PAW DFT, on perfect crystals at zero pressure, some of which may really be disordered, or stable only at another pressure or temperature. The main method is r²SCAN. Every method takes the main one's 0 K lattice. The transport is semiclassical, and the scattering isn't calculated: all states are assumed to have equal paths. The mean is a third of the Hall tensor's trace, and is negative for electrons. Our Hall coefficients missed their lab check, which was fixed beforehand for equal paths. In 15 nonmagnetic compounds at room temperature, two of them silicides and none an aluminide, the main method's differed from the measured ones by a median 59%, with one sign wrong, and 5 of 14 elements' signs were wrong too. For equal times the compounds' differed by 57%, with no sign wrong. With the phonons' own scattering they differed by 39%, with no sign wrong, in the 14 that gave a value. Most of the measurements are of films or were read off figures, and three doubtful ones were left out. Other studies of three of our worst misses, which we looked for only afterwards, differ from those used by up to tenfold and lie nearer to ours, so these figures may overstate our errors up to twofold."], "members": [{"member": "SrIn4 (C2/m)", "note": "The mean Hall coefficient's sign depends on the scattering: r²SCAN's for equal paths is the opposite of that for equal times, and so may be wrong. In r²SCAN its bands' parts of the mean Hall coefficient for equal paths nearly cancel, so unequal scattering could change even its sign. In r²SCAN its ρλ differs 2.1-fold between directions, so a polycrystal's Hall coefficient can lie far from this mean.", "r²SCAN": -1.08, "PBEsol": -1.39, "LAK": -0.488, "HSE06": -1.49, "r²SCAN with spin–orbit coupling": -1.92}, {"member": "SrIn4 (I4/mmm)", "note": "In r²SCAN its bands' parts of the mean Hall coefficient for equal paths nearly cancel, so unequal scattering could change even its sign. In r²SCAN its ρλ differs 2.9-fold between directions, so a polycrystal's Hall coefficient can lie far from this mean.", "r²SCAN": 8.52, "PBEsol": 1.92, "LAK": 9.22, "HSE06": 7.21, "r²SCAN with spin–orbit coupling": 10.7}, {"member": "Sr3In11 (Immm)", "note": "For a field along at least one axis, the Hall coefficient's sign depends on the scattering. In r²SCAN its bands' parts of the mean Hall coefficient for equal paths nearly cancel, so unequal scattering could change even its sign.", "r²SCAN": 0.837, "PBEsol": 1.81, "LAK": 0.945, "HSE06": 0.769, "r²SCAN with spin–orbit coupling": 0.441}, {"member": "SrIn3 (P6_3/mmc)", "note": "In HSE06 the program warned of a possible lower state, with a gap or unpaired spins, though true metals can get that warning too. None was searched for.", "r²SCAN": 3.73, "PBEsol": 3.53, "LAK": 4.1, "HSE06": 3.86, "r²SCAN with spin–orbit coupling": 3.6}, {"member": "SrIn2 (P6_3/mmc)", "note": "The mean Hall coefficient's sign depends on the scattering: r²SCAN's for equal paths is the opposite of that for equal times, and so may be wrong. At 0 K, finer settings move r²SCAN's Hall tensor for equal paths by over 5% of its largest component. In r²SCAN its bands' parts of the mean Hall coefficient for equal paths nearly cancel, so unequal scattering could change even its sign. In r²SCAN its ρλ differs 2.3-fold between directions, so a polycrystal's Hall coefficient can lie far from this mean.", "r²SCAN": -30.7, "PBEsol": -32.1, "LAK": -20.8, "HSE06": -27.0, "r²SCAN with spin–orbit coupling": -34.4}, {"member": "SrIn (Fdd2)", "note": "In r²SCAN, LAK, HSE06 and r²SCAN with spin–orbit coupling its Fermi surface is small, so a slight shift of its bands or slight doping could change these values greatly. In r²SCAN its bands' parts of the mean Hall coefficient for equal paths nearly cancel, so unequal scattering could change even its sign. In r²SCAN its ρλ differs 2.4-fold between directions, so a polycrystal's Hall coefficient can lie far from this mean.", "r²SCAN": -16.8, "PBEsol": -21.2, "LAK": -12.0, "HSE06": -7.33, "r²SCAN with spin–orbit coupling": -15.6}], "agreement": {"margin": 0.05, "all methods": {"on_each_member's_sign": {"agree": 6, "disagree": 0}, "on_each_pair's_order": {"agree": 14, "disagree": 1}}, "PBEsol against r²SCAN": {"on_each_member's_sign": {"agree": 6, "disagree": 0}, "on_each_pair's_order": {"agree": 14, "disagree": 1}, "mean_difference": -1.99, "mean_absolute_difference_as_percent_of_the_mean_size": 22.5, "mean_absolute_difference_in_changes_between_members_as_percent_of_their_mean_size": 19.9}, "LAK against r²SCAN": {"on_each_member's_sign": {"agree": 6, "disagree": 0}, "on_each_pair's_order": {"agree": 15, "disagree": 0}, "mean_difference": 2.74, "mean_absolute_difference_as_percent_of_the_mean_size": 26.7, "mean_absolute_difference_in_changes_between_members_as_percent_of_their_mean_size": 24.0}, "HSE06 against r²SCAN": {"on_each_member's_sign": {"agree": 6, "disagree": 0}, "on_each_pair's_order": {"agree": 15, "disagree": 0}, "mean_difference": 1.92, "mean_absolute_difference_as_percent_of_the_mean_size": 24.5, "mean_absolute_difference_in_changes_between_members_as_percent_of_their_mean_size": 25.6}, "r²SCAN with spin–orbit coupling against r²SCAN": {"on_each_member's_sign": {"agree": 6, "disagree": 0}, "on_each_pair's_order": {"agree": 15, "disagree": 0}, "mean_difference": -0.281, "mean_absolute_difference_as_percent_of_the_mean_size": 13.7, "mean_absolute_difference_in_changes_between_members_as_percent_of_their_mean_size": 13.8}}}, {"quantity": "the mean weak-field Hall coefficient at 295 K, for equal relaxation times, in 1e-10 m³/C", "methods_and_checks": ["Plane-wave PAW DFT, on perfect crystals at zero pressure, some of which may really be disordered, or stable only at another pressure or temperature. The main method is r²SCAN. Every method takes the main one's 0 K lattice. The transport is semiclassical, and the scattering isn't calculated: all states are assumed to have equal times. The mean is a third of the Hall tensor's trace, and is negative for electrons. Our Hall coefficients missed their lab check, which was fixed beforehand for equal paths. In 15 nonmagnetic compounds at room temperature, two of them silicides and none an aluminide, the main method's differed from the measured ones by a median 59%, with one sign wrong, and 5 of 14 elements' signs were wrong too. For equal times the compounds' differed by 57%, with no sign wrong. With the phonons' own scattering they differed by 39%, with no sign wrong, in the 14 that gave a value. Most of the measurements are of films or were read off figures, and three doubtful ones were left out. Other studies of three of our worst misses, which we looked for only afterwards, differ from those used by up to tenfold and lie nearer to ours, so these figures may overstate our errors up to twofold."], "members": [{"member": "SrIn4 (C2/m)", "note": "The mean Hall coefficient's sign depends on the scattering: r²SCAN's for equal paths is the opposite of that for equal times, and so may be wrong. In r²SCAN its bands' parts of the mean Hall coefficient for equal paths nearly cancel, so unequal scattering could change even its sign. In r²SCAN its ρλ differs 2.1-fold between directions, so a polycrystal's Hall coefficient can lie far from this mean.", "r²SCAN": 3.2, "PBEsol": 1.36, "LAK": 3.9, "HSE06": 2.73, "r²SCAN with spin–orbit coupling": 2.35}, {"member": "SrIn4 (I4/mmm)", "note": "In r²SCAN its bands' parts of the mean Hall coefficient for equal paths nearly cancel, so unequal scattering could change even its sign. In r²SCAN its ρλ differs 2.9-fold between directions, so a polycrystal's Hall coefficient can lie far from this mean.", "r²SCAN": 4.26, "PBEsol": 1.66, "LAK": 4.48, "HSE06": 3.98, "r²SCAN with spin–orbit coupling": 5.1}, {"member": "Sr3In11 (Immm)", "note": "For a field along at least one axis, the Hall coefficient's sign depends on the scattering. In r²SCAN its bands' parts of the mean Hall coefficient for equal paths nearly cancel, so unequal scattering could change even its sign.", "r²SCAN": 4.34, "PBEsol": 5.51, "LAK": 3.27, "HSE06": 4.09, "r²SCAN with spin–orbit coupling": 4.11}, {"member": "SrIn3 (P6_3/mmc)", "note": "In HSE06 the program warned of a possible lower state, with a gap or unpaired spins, though true metals can get that warning too. None was searched for.", "r²SCAN": 2.35, "PBEsol": 2.78, "LAK": 2.19, "HSE06": 2.38, "r²SCAN with spin–orbit coupling": 2.33}, {"member": "SrIn2 (P6_3/mmc)", "note": "The mean Hall coefficient's sign depends on the scattering: r²SCAN's for equal paths is the opposite of that for equal times, and so may be wrong. At 0 K, finer settings move r²SCAN's Hall tensor for equal paths by over 5% of its largest component. In r²SCAN its bands' parts of the mean Hall coefficient for equal paths nearly cancel, so unequal scattering could change even its sign. In r²SCAN its ρλ differs 2.3-fold between directions, so a polycrystal's Hall coefficient can lie far from this mean.", "r²SCAN": 43.9, "PBEsol": -6.26, "LAK": 104.0, "HSE06": 58.4, "r²SCAN with spin–orbit coupling": 18.2}, {"member": "SrIn (Fdd2)", "note": "In r²SCAN, LAK, HSE06 and r²SCAN with spin–orbit coupling its Fermi surface is small, so a slight shift of its bands or slight doping could change these values greatly. In r²SCAN its bands' parts of the mean Hall coefficient for equal paths nearly cancel, so unequal scattering could change even its sign. In r²SCAN its ρλ differs 2.4-fold between directions, so a polycrystal's Hall coefficient can lie far from this mean.", "r²SCAN": -15.5, "PBEsol": -14.4, "LAK": -1.89, "HSE06": 0.716, "r²SCAN with spin–orbit coupling": -14.6}], "agreement": {"margin": 0.05, "all methods": {"on_each_member's_sign": {"agree": 4, "disagree": 2}, "on_each_pair's_order": {"agree": 7, "disagree": 8}}, "PBEsol against r²SCAN": {"on_each_member's_sign": {"agree": 5, "disagree": 1}, "on_each_pair's_order": {"agree": 9, "disagree": 6}, "mean_difference": -8.65, "mean_absolute_difference_as_percent_of_the_mean_size": 77.9, "mean_absolute_difference_in_changes_between_members_as_percent_of_their_mean_size": 88.8}, "LAK against r²SCAN": {"on_each_member's_sign": {"agree": 6, "disagree": 0}, "on_each_pair's_order": {"agree": 13, "disagree": 2}, "mean_difference": 12.2, "mean_absolute_difference_as_percent_of_the_mean_size": 103.1, "mean_absolute_difference_in_changes_between_members_as_percent_of_their_mean_size": 114.3}, "HSE06 against r²SCAN": {"on_each_member's_sign": {"agree": 5, "disagree": 1}, "on_each_pair's_order": {"agree": 15, "disagree": 0}, "mean_difference": 4.96, "mean_absolute_difference_as_percent_of_the_mean_size": 43.2, "mean_absolute_difference_in_changes_between_members_as_percent_of_their_mean_size": 42.1}, "r²SCAN with spin–orbit coupling against r²SCAN": {"on_each_member's_sign": {"agree": 6, "disagree": 0}, "on_each_pair's_order": {"agree": 13, "disagree": 1, "too_close_to_tell": 1}, "mean_difference": -4.18, "mean_absolute_difference_as_percent_of_the_mean_size": 38.8, "mean_absolute_difference_in_changes_between_members_as_percent_of_their_mean_size": 45.5}}}, {"quantity": "the transverse magnetoresistance at 295 K, in 10 T and for a path of 10 nm, in %", "methods_and_checks": ["Plane-wave PAW DFT, on perfect crystals at zero pressure, some of which may really be disordered, or stable only at another pressure or temperature. The main method is r²SCAN. Every method takes the main one's 0 K lattice. The transport is semiclassical, and the scattering isn't calculated: all states are assumed to have equal paths. It's a mean over three axes at right angles, and has no lab check."], "members": [{"member": "SrIn4 (C2/m)", "r²SCAN": 4.5, "PBEsol": 4.7, "LAK": 4.5, "HSE06": 4.5, "r²SCAN with spin–orbit coupling": 4.0}, {"member": "SrIn4 (I4/mmm)", "r²SCAN": 6.1, "PBEsol": 6.2, "LAK": 5.4, "HSE06": 6.0, "r²SCAN with spin–orbit coupling": 5.6}, {"member": "Sr3In11 (Immm)", "r²SCAN": 6.2, "PBEsol": 6.6, "LAK": 6.4, "HSE06": 6.1, "r²SCAN with spin–orbit coupling": 5.6}, {"member": "SrIn3 (P6_3/mmc)", "note": "In HSE06 the program warned of a possible lower state, with a gap or unpaired spins, though true metals can get that warning too. None was searched for.", "r²SCAN": 3.4, "PBEsol": 3.5, "LAK": 3.3, "HSE06": 3.4, "r²SCAN with spin–orbit coupling": 3.2}, {"member": "SrIn2 (P6_3/mmc)", "r²SCAN": 4.6, "PBEsol": 4.5, "LAK": 3.1, "HSE06": 3.9, "r²SCAN with spin–orbit coupling": 4.9}, {"member": "SrIn (Fdd2)", "note": "In r²SCAN, LAK, HSE06 and r²SCAN with spin–orbit coupling its Fermi surface is small, so a slight shift of its bands or slight doping could change these values greatly.", "r²SCAN": 3.9, "PBEsol": 4.8, "LAK": 4.0, "HSE06": 4.2, "r²SCAN with spin–orbit coupling": 3.8}], "agreement": {"margin": 0.01, "all methods": {"on_each_member's_sign": {"agree": 6, "disagree": 0}, "on_each_pair's_order": {"agree": 10, "disagree": 4, "too_close_to_tell": 1}}, "PBEsol against r²SCAN": {"on_each_member's_sign": {"agree": 6, "disagree": 0}, "on_each_pair's_order": {"agree": 12, "disagree": 3}, "mean_difference": 0.267, "mean_absolute_difference_as_percent_of_the_mean_size": 6.3, "mean_absolute_difference_in_changes_between_members_as_percent_of_their_mean_size": 29.0}, "LAK against r²SCAN": {"on_each_member's_sign": {"agree": 6, "disagree": 0}, "on_each_pair's_order": {"agree": 12, "disagree": 3}, "mean_difference": -0.333, "mean_absolute_difference_as_percent_of_the_mean_size": 9.1, "mean_absolute_difference_in_changes_between_members_as_percent_of_their_mean_size": 53.1}, "HSE06 against r²SCAN": {"on_each_member's_sign": {"agree": 6, "disagree": 0}, "on_each_pair's_order": {"agree": 13, "disagree": 2}, "mean_difference": -0.1, "mean_absolute_difference_as_percent_of_the_mean_size": 4.2, "mean_absolute_difference_in_changes_between_members_as_percent_of_their_mean_size": 26.1}, "r²SCAN with spin–orbit coupling against r²SCAN": {"on_each_member's_sign": {"agree": 6, "disagree": 0}, "on_each_pair's_order": {"agree": 14, "disagree": 0, "too_close_to_tell": 1}, "mean_difference": -0.267, "mean_absolute_difference_as_percent_of_the_mean_size": 7.7, "mean_absolute_difference_in_changes_between_members_as_percent_of_their_mean_size": 29.0}}}]}